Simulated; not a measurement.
{"series": "Added F atoms in amorphous In–Ga oxide (In:Ga = 1:5)", "what_changes": "the site", "about": "These values are gathered from the members' own records, and the series may have further members that aren't given here. A pair of members is compared in the methods that have both. The methods disagree on it if two put it in opposite orders, each by more than any stated margin, and it's otherwise too close to tell if one is within that margin. Signs are counted likewise. A percentage is null where the mean size is within the margin. Agreement between methods doesn't show that they're right.", "quantities": [{"quantity": "the formation energy at charge −1, in eV", "methods_and_checks": ["Plane-wave PAW DFT in our DFT code, in periodic amorphous cells of about 72 metal atoms that a learned potential quenched and r²SCAN relaxed. r²SCAN found the structures, and the hybrids are single points there. DD-PBE0 has 1/ε∞ of exact exchange, and HISS is a double range-separated hybrid. Each site is an O that was chosen at random, apart from its cell's others. \"HSE06, relaxed\" is no single point, but has each structure converged again in HSE06. At each charge DFT relaxed starting structures about the site. Where a first round of those gave a form of the wanted sort, with an even number of electrons, a learned potential proposed more. The lowest form of that sort was taken, which needn't be the lowest in the cell. Where hops were searched, it then settled, step by step, into any lower minimum that it reaches with its charge kept, either over less than 0.2 eV or, if that minimum is no hop away, by a way no higher than its lowest hop. The film wasn't annealed about it. Only the ion F⁻ was searched, between the film's atoms or in the place of an O that it pushes out. The first starts lay within about 3.5 Å of the chosen O, and were followed wherever they relaxed to. A formation energy has the Fermi level at the same method's conduction edge, counts F from ½F₂ at rest, and has Kumagai and Oba's correction for a charge's images. A site that has no such form, as one that traps nothing, has no value. At 30 sites of ten such defects in three compositions, r²SCAN's search was repeated with up to twice the starts and other random shakes. Of their 55 forms, 51 kept their energy within 0.05 eV. The other four differed by 0.3 to 0.5 eV (20 to 35% of r²SCAN's mean gap), two each way, so a search can miss a lower form. In cells four times as large, relaxed again in r²SCAN at the lower cutoff and with no new search, 55 formation energies moved by 0.13 eV, and 39 levels by 0.12 (root mean squares; both about 9% of that gap). Those of charged added O, of two holes and of two trapped electrons moved by up to 0.5. At the same structures, 16 r²SCAN levels differed in VASP by 0.04 eV, and 47 formation energies by 0.08 (root mean squares; 3 and 6% of that gap). No energy or level of this defect in an amorphous film was compared with a measurement, so those and their trends with composition are unchecked. In crystals, the enthalpies of making ZnF₂ and GaF₃ from their metals' oxides and F₂, with O₂ given off, were compared with measured ones, at 298 K and with r²SCAN's harmonic modes. HSE06's were 2.5% off (0.05 eV for each F; a root mean square), within our bar of 0.2 eV, r²SCAN's and DD-PBE0's 3%, and HISS's 6%. HSE06's gap of amorphous InGaZnO₄ is 21% under measured ones, and DD-PBE0's and HISS's are 8 to 9% over."], "members": [{"member": "cell 1, site 114", "note": "Its own metals are InGa. A form of it settled lower while its hops were searched.", "r²SCAN": -3.22, "HSE06": -3.24, "DD-PBE0": -3.81, "HISS": -3.9, "HSE06, relaxed": -3.27}, {"member": "cell 1, site 81", "note": "Its own metals are InGa.", "r²SCAN": -3.3, "HSE06": -3.24, "DD-PBE0": -3.82, "HISS": -3.91, "HSE06, relaxed": -3.27}, {"member": "cell 2, site 125", "note": "Its own metals are InGa.", "r²SCAN": -3.79, "HSE06": -3.75, "DD-PBE0": -4.31, "HISS": -4.35, "HSE06, relaxed": -3.77}, {"member": "cell 2, site 98", "note": "Its own metals are In2.", "r²SCAN": -2.96, "HSE06": -2.92, "DD-PBE0": -3.48, "HISS": -3.58, "HSE06, relaxed": -2.95}, {"member": "cell 3, site 161", "note": "Its own metals are Ga2. A form of it settled lower while its hops were searched.", "r²SCAN": -3.42, "HSE06": -3.42, "DD-PBE0": -3.98, "HISS": -4.0, "HSE06, relaxed": -3.44}, {"member": "cell 3, site 95", "note": "Its own metals are Ga2.", "r²SCAN": -3.19, "HSE06": -3.17, "DD-PBE0": -3.71, "HISS": -3.73, "HSE06, relaxed": -3.2}, {"member": "cell 4, site 140", "note": "Its own metals are InGa. Its defect led to a lower form of the cell.", "r²SCAN": -3.68, "HSE06": -3.63, "DD-PBE0": -4.16, "HISS": -4.15, "HSE06, relaxed": -3.65}, {"member": "cell 4, site 73", "note": "Its own metals are InGa.", "r²SCAN": -3.63, "HSE06": -3.59, "DD-PBE0": -4.12, "HISS": -4.14, "HSE06, relaxed": -3.62}, {"member": "cell 5, site 119", "note": "Its own metals are Ga2.", "r²SCAN": -3.17, "HSE06": -3.16, "DD-PBE0": -3.72, "HISS": -3.78}, {"member": "cell 5, site 147", "note": "Its own metals are Ga2.", "r²SCAN": -3.17, "HSE06": -3.16, "DD-PBE0": -3.72, "HISS": -3.78}, {"member": "cell 6, site 101", "note": "Its own metals are InGa.", "r²SCAN": -3.08, "HSE06": -3.09, "DD-PBE0": -3.66, "HISS": -3.74, "HSE06, relaxed": -3.12}, {"member": "cell 6, site 141", "note": "Its own metals are InGa.", "r²SCAN": -3.42, "HSE06": -3.39, "DD-PBE0": -3.95, "HISS": -4.0, "HSE06, relaxed": -3.41}, {"member": "cell 7, site 85", "note": "Its own metals are Ga2.", "r²SCAN": -3.29, "HSE06": -3.27, "DD-PBE0": -3.82, "HISS": -3.85, "HSE06, relaxed": -3.3}, {"member": "cell 7, site 94", "note": "Its own metals are Ga2.", "r²SCAN": -3.29, "HSE06": -3.27, "DD-PBE0": -3.81, "HISS": -3.85, "HSE06, relaxed": -3.3}, {"member": "cell 8, site 93", "note": "Its own metals are InGa.", "r²SCAN": -3.15, "HSE06": -3.18, "DD-PBE0": -3.78, "HISS": -3.93, "HSE06, relaxed": -3.2}, {"member": "cell 8, site 99", "note": "Its own metals are Ga2.", "r²SCAN": -3.55, "HSE06": -3.53, "DD-PBE0": -4.08, "HISS": -4.11, "HSE06, relaxed": -3.56}], "agreement": {"margin": 0.05, "all methods": {"on_each_member's_sign": {"agree": 16, "disagree": 0}, "on_each_pair's_order": {"agree": 94, "disagree": 2, "too_close_to_tell": 24}}, "HSE06 against r²SCAN": {"on_each_member's_sign": {"agree": 16, "disagree": 0}, "on_each_pair's_order": {"agree": 103, "disagree": 0, "too_close_to_tell": 17}, "mean_difference": 0.0187, "mean_absolute_difference_as_percent_of_the_mean_size": 0.8, "mean_absolute_difference_in_changes_between_members_as_percent_of_their_mean_size": 10.8}, "DD-PBE0 against r²SCAN": {"on_each_member's_sign": {"agree": 16, "disagree": 0}, "on_each_pair's_order": {"agree": 97, "disagree": 0, "too_close_to_tell": 23}, "mean_difference": -0.539, "mean_absolute_difference_as_percent_of_the_mean_size": 16.2, "mean_absolute_difference_in_changes_between_members_as_percent_of_their_mean_size": 15.5}, "HISS against r²SCAN": {"on_each_member's_sign": {"agree": 16, "disagree": 0}, "on_each_pair's_order": {"agree": 94, "disagree": 2, "too_close_to_tell": 24}, "mean_difference": -0.593, "mean_absolute_difference_as_percent_of_the_mean_size": 17.8, "mean_absolute_difference_in_changes_between_members_as_percent_of_their_mean_size": 29.5}, "HSE06, relaxed against r²SCAN": {"on_each_member's_sign": {"agree": 14, "disagree": 0}, "on_each_pair's_order": {"agree": 81, "disagree": 0, "too_close_to_tell": 10}, "mean_difference": -0.00643, "mean_absolute_difference_as_percent_of_the_mean_size": 0.7, "mean_absolute_difference_in_changes_between_members_as_percent_of_their_mean_size": 11.0}}}, {"quantity": "the barrier of the lowest hop found at charge −1 (F moves to another place), in eV", "methods_and_checks": ["Plane-wave PAW DFT in our DFT code, in periodic amorphous cells of about 72 metal atoms that a learned potential quenched and r²SCAN relaxed. r²SCAN found the structures, and the hybrids are single points there. DD-PBE0 has 1/ε∞ of exact exchange, and HISS is a double range-separated hybrid. Each site is an O that was chosen at random, apart from its cell's others. \"HSE06, relaxed\" is no single point, but has each structure converged again in HSE06. At each charge DFT relaxed starting structures about the site. Where a first round of those gave a form of the wanted sort, with an even number of electrons, a learned potential proposed more. The lowest form of that sort was taken, which needn't be the lowest in the cell. Where hops were searched, it then settled, step by step, into any lower minimum that it reaches with its charge kept, either over less than 0.2 eV or, if that minimum is no hop away, by a way no higher than its lowest hop. The film wasn't annealed about it. Only the ion F⁻ was searched, between the film's atoms or in the place of an O that it pushes out. The first starts lay within about 3.5 Å of the chosen O, and were followed wherever they relaxed to. A hop moves the defect by over 1.5 Å, or changes which anions are bonded to each other. It keeps its charge all the way, and in r²SCAN has a barrier back of at least 0.15 eV. Ways on which the charge leaves for a band weren't aimed at, and don't count. A move of under 2.5 Å counts only if the ion both loses a metal and gains one. Changing places with an O was hardly searched. A hop may only cross the void that it's in, and leaving that can take several times as much, so the lowest doesn't show how mobile it is. A hop's barrier is r²SCAN's highest saddle over the start, with no zero-point energy or correction for images. Where it has several, those within 0.1 eV of that one were tested too, and some lower ones, as where its prefactor is large. Its rate adds the waiting time over any of them that lengthens the wait by a quarter or more in some method. An untested one may still be the slowest. A rate is along that one way, and counts no time in any minimum but the start. A hop's end may fall further. A single hop may be undone, so these aren't the activation energies of diffusion. A hop is a site's lowest of its sort in r²SCAN, even where the defect would sooner ionise. A site has no value where none of that sort was converged, and may have none where its search suggests a lower one, so those that have one needn't be typical. Nor has it one in a method in which the hop is shallow, with a filled level at its start or a counted saddle over the conduction edge or within 0.3 eV of it. Of a site's hops that end with the same sort of bonds among anions, only the lowest counts, and none does where a lower way was left unjoined. At 14 sites of seven such defects in two compositions, r²SCAN's search was repeated with about twice the starts and paths. Two, of F and Cl in an O's place, found lower starts and hadn't ended. Of the others' 14 lowest barriers, eight stayed within 0.05 eV, and six fell, by 3 to 23%, so a lower hop is often missed. Converged again in cells four times as large, in r²SCAN at the lower cutoff, 13 barriers moved by 0.06 eV (root mean square; 4% of their mean), and one of them by about 20%. Another, which moves 26 atoms, didn't converge there. At the same structures, 94 r²SCAN barriers, none of them O₂'s, differed in VASP by 0.05 eV (root mean square; 4% of their mean), and the oxide ion's by 9%. Against the RPA at the same structures, 131 barriers of F, Cl, N₂ and the oxide ion differed by 8% in r²SCAN, 4% in HSE06, 5% in DD-PBE0 and 14% in HISS (root mean squares, over their mean of 1.3 eV). These defects' prefactors weren't tested, and nor was the harmonic approximation. We know of no measured barrier or rate that is surely this defect's, so these values are unchecked."], "members": [{"member": "cell 1, site 81", "note": "Its own metals are InGa.", "r²SCAN": 1.49, "HSE06": 1.43, "DD-PBE0": 1.44, "HISS": 1.45, "HSE06, relaxed": 1.43}, {"member": "cell 2, site 125", "note": "Its own metals are InGa.", "r²SCAN": 1.35, "HSE06": 1.29, "DD-PBE0": 1.29, "HISS": 1.24, "HSE06, relaxed": 1.28}, {"member": "cell 2, site 98", "note": "Its own metals are In2.", "r²SCAN": 0.72, "HSE06": 0.68, "DD-PBE0": 0.66, "HISS": 0.66, "HSE06, relaxed": 0.66}, {"member": "cell 3, site 161", "note": "Its own metals are Ga2. It starts from a lower form than the first search's, into which it settled.", "r²SCAN": 0.81, "HSE06": 0.82, "DD-PBE0": 0.83, "HISS": 0.83, "HSE06, relaxed": 0.81}, {"member": "cell 3, site 95", "note": "Its own metals are Ga2.", "r²SCAN": 0.69, "HSE06": 0.66, "DD-PBE0": 0.64, "HISS": 0.6, "HSE06, relaxed": 0.65}, {"member": "cell 4, site 140", "note": "Its own metals are InGa. Its defect led to a lower form of the cell.", "r²SCAN": 0.36, "HSE06": 0.34, "DD-PBE0": 0.33, "HISS": 0.28, "HSE06, relaxed": 0.33}, {"member": "cell 4, site 73", "note": "Its own metals are InGa.", "r²SCAN": 0.48, "HSE06": 0.52, "DD-PBE0": 0.53, "HISS": 0.57, "HSE06, relaxed": 0.52}, {"member": "cell 5, site 119", "note": "Its own metals are Ga2.", "r²SCAN": 0.65, "HSE06": 0.8, "DD-PBE0": 0.88, "HISS": 1.02}, {"member": "cell 5, site 147", "note": "Its own metals are Ga2. This hop was found by the search from another site of its cell, which reached the same start.", "r²SCAN": 0.65, "HSE06": 0.8, "DD-PBE0": 0.88, "HISS": 1.02}, {"member": "cell 6, site 101", "note": "Its own metals are InGa.", "r²SCAN": 0.65, "HSE06": 0.65, "DD-PBE0": 0.64, "HISS": 0.64, "HSE06, relaxed": 0.65}, {"member": "cell 6, site 141", "note": "Its own metals are InGa.", "r²SCAN": 0.7, "HSE06": 0.71, "DD-PBE0": 0.74, "HISS": 0.83, "HSE06, relaxed": 0.71}, {"member": "cell 7, site 85", "note": "Its own metals are Ga2. This hop was found by the search from another site of its cell, which reached the same start.", "r²SCAN": 1.58, "HSE06": 1.53, "DD-PBE0": 1.5, "HISS": 1.52, "HSE06, relaxed": 1.53}, {"member": "cell 7, site 94", "note": "Its own metals are Ga2.", "r²SCAN": 1.58, "HSE06": 1.53, "DD-PBE0": 1.5, "HISS": 1.52, "HSE06, relaxed": 1.53}, {"member": "cell 8, site 93", "note": "Its own metals are InGa.", "r²SCAN": 0.79, "HSE06": 0.88, "DD-PBE0": 0.92, "HISS": 1.03, "HSE06, relaxed": 0.88}, {"member": "cell 8, site 99", "note": "Its own metals are Ga2.", "r²SCAN": 0.46, "HSE06": 0.47, "DD-PBE0": 0.49, "HISS": 0.51, "HSE06, relaxed": 0.47}], "agreement": {"margin": 0.05, "all methods": {"on_each_member's_sign": {"agree": 15, "disagree": 0}, "on_each_pair's_order": {"agree": 81, "disagree": 4, "too_close_to_tell": 20}}, "HSE06 against r²SCAN": {"on_each_member's_sign": {"agree": 15, "disagree": 0}, "on_each_pair's_order": {"agree": 85, "disagree": 2, "too_close_to_tell": 18}, "mean_difference": 0.01, "mean_absolute_difference_as_percent_of_the_mean_size": 5.9, "mean_absolute_difference_in_changes_between_members_as_percent_of_their_mean_size": 16.9}, "DD-PBE0 against r²SCAN": {"on_each_member's_sign": {"agree": 15, "disagree": 0}, "on_each_pair's_order": {"agree": 83, "disagree": 2, "too_close_to_tell": 20}, "mean_difference": 0.0207, "mean_absolute_difference_as_percent_of_the_mean_size": 8.9, "mean_absolute_difference_in_changes_between_members_as_percent_of_their_mean_size": 24.7}, "HISS against r²SCAN": {"on_each_member's_sign": {"agree": 15, "disagree": 0}, "on_each_pair's_order": {"agree": 81, "disagree": 4, "too_close_to_tell": 20}, "mean_difference": 0.0507, "mean_absolute_difference_as_percent_of_the_mean_size": 13.7, "mean_absolute_difference_in_changes_between_members_as_percent_of_their_mean_size": 38.5}, "HSE06, relaxed against r²SCAN": {"on_each_member's_sign": {"agree": 13, "disagree": 0}, "on_each_pair's_order": {"agree": 69, "disagree": 0, "too_close_to_tell": 9}, "mean_difference": -0.0162, "mean_absolute_difference_as_percent_of_the_mean_size": 4.4, "mean_absolute_difference_in_changes_between_members_as_percent_of_their_mean_size": 10.6}}}]}